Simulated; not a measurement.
{"formula": "LaCu2Ge2", "space_group": "I4/mmm", "property": "relaxed structure and formation energy", "method": {"name": "r²SCAN", "program": "dft", "known_error": "On alloys and other crystals with few anions or none in our tests, it missed measured formation enthalpies by 0.05 eV per atom and volumes by 1.5% on average."}, "notes": ["A learned potential took the relaxation's first steps, and DFT finished it. No distortion of lower symmetry was looked for, except any that an order of spins or orbitals brings, so the crystal may be unstable against one.", "The hull is built from a list of measured and predicted phases of these elements, in the same method. Most of those were relaxed by a learned potential and then loosely by DFT, which in a few left the potential's cell as it was.", "In our tests the cohesive energies of 22 transition metals missed by 0.4 eV per atom on average, and a compound carries its elements' errors in proportion.", "The states at the Fermi level are averaged over about 0.1 eV.", "The formation energy is relative to double hcp La, fcc Cu and diamond Ge."], "caution": "Some of these results are doubtful; see the notes after them.", "structure": {"cell": {"a": 4.224, "c": 10.136}, "sites": [["La", "2a", 0, 0, 0], ["Cu", "4d", 0, 0.5, 0.25], ["Ge", "4e", 0, 0, 0.3743]], "relaxed_in": "r²SCAN", "before_relaxation": {"source": "a calculated one from the Materials Project", "space_group": "I4/mmm", "cell": {"a": 4.221, "c": 10.132}, "sites": [["La", "2a", 0, 0, 0], ["Cu", "4d", 0, 0.5, 0.25], ["Ge", "4e", 0, 0, 0.3739]]}}, "values": {"formation_energy_eV_per_atom": -0.601, "energy_above_hull_meV_per_atom": 0, "cohesive_energy_eV_per_atom": 4.5, "band_gap_eV": 0.0, "states_at_fermi_level_per_eV_per_atom": 0.29, "unenhanced_sommerfeld_coefficient_mJ_per_K2_per_mol_of_atoms": 0.68, "density_g_per_cm3": 7.55, "volume_Å3_per_atom": 18.08, "magnetic_order": "none", "dimensions_of_bonding": 3, "is_polar": false, "nearest_neighbours_Å": {"Cu–Ge": 2.46, "La–Ge": 3.25}, "neighbours": {"La": "8 Ge at 3.25 Å and 8 Cu at 3.30 Å [2 more Ge at 3.79 Å]", "Cu": "4 Ge at 2.46 Å, 4 Cu at 2.99 Å and 4 La at 3.30 Å", "Ge": "4 Cu at 2.46 Å, 1 Ge at 2.55 Å and 4 La at 3.25 Å [1 more La at 3.79 Å]"}, "lowest_mixture_of_other_formulas": [{"formula": "LaCuGe2", "space_group": "Cmcm", "share_of_atoms": 0.8, "formation_energy_eV_per_atom": -0.678, "structure_is_from": "the Materials Project"}, {"formula": "Cu", "share_of_atoms": 0.2}], "energy_above_that_mixture_meV_per_atom": -58}, "notes_on_the_results": {"notes": ["Learned potentials relaxed some other structures of this formula and put them higher, and DFT didn't calculate them, so one may still be lower. The nearest is in space group P4/nmm, and is estimated to lie about 25 meV per atom higher.", "The relaxed crystal is itself among the listed phases, one from the Materials Project, and the Materials Project or the COD lists a sample in its space group.", "No lower state came from starting with parallel spins."]}, "run_times": {"relaxation_and_ground_state": ["r²SCAN single point, 5 runs (5 atoms): from 3 s (400 k-points, light settings) to 11 s (400 k-points, spin-polarised, light settings) on 4 vCPUs (AMD EPYC), summing to 35 s.", "r²SCAN relaxation (5 atoms, 512 k-points, 6 steps): 18 s on 4 vCPUs (AMD EPYC).", "r²SCAN single point with band energies (5 atoms, 512 k-points, bands at 210 k-points): 17 s on 4 vCPUs (AMD EPYC).", "Together these used 4.7 vCPU-minutes."]}}